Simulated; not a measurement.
{"formula": "Pt2Si", "space_group": "I4/mmm", "property": "electric field gradients and quadrupole couplings", "method": {"name": "r²SCAN", "program": "dft", "known_error": "In our tests on 74 crystals, 83 quadrupole couplings of various elements lay typically 10% from the measured ones, and within 25% four times in five, though small ones can be far off."}, "notes": ["The gradients are for atoms at rest. Vzz is the tensor's principal value of largest size.", "Spin–orbit coupling is left out, which can move the gradients at and beside Pt. In our tests it moved some heavy elements' by next to nothing, and Bi's in Bi₂Se₃ by over half."], "values": {"sites": {"Pt": {"Vzz_1e21_V_per_m2": null}, "Si": {"Vzz_1e21_V_per_m2": -0.8, "asymmetry": 0.0, "Vzz_axis": "along c"}}}, "structure": {"cell": {"a": 3.945, "c": 5.952}, "sites": [["Pt", "4d", 0, 0.5, 0.25], ["Si", "2a", 0, 0, 0]], "relaxed_in": "r²SCAN", "starting_structure": "a measured one from the Crystallography Open Database"}, "ground_state": {"method": "r²SCAN", "program": "dft", "energy_above_hull_meV_per_atom": 0, "magnetic_order": "none"}, "notes_on_the_results": {"notes": ["In 10²¹ V/m², Vzz comes out as +8.44 (asymmetry 0.00) at Pt. That isn't given as a value, since it's what is left of large parts that cancel, on which our codes have disagreed.", "By Löwdin's projections, Si's p orbital along the axis of Vzz holds 1.01 electrons, and the two across it 0.96 each on average. These counts move charge from anions to cations, so they compare only between sites with like neighbours, and to about 0.03 electron. So small an imbalance says little about the gradient."]}, "run_times": {"this_property": ["r²SCAN single point with electric field gradients (3 atoms, 28×28×28 k-mesh): 6 s on 16 vCPUs (AMD EPYC).", "r²SCAN single point with electric field gradients (3 atoms, 21×21×21 k-mesh): 7 s on 4 vCPUs (AMD EPYC).", "r²SCAN single point (3 atoms, 17×17×17 k-mesh): 7 s on 4 vCPUs (AMD EPYC).", "Together these used 2.5 vCPU-minutes."]}}